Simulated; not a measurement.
{"formula": "La8CuIn2", "space_group": "C2/m", "property": "Bader charges", "method": {"name": "r²SCAN, with Bader's analysis of the density", "program": "our DFT code", "known_error": "In our tests on over 100 crystals, our DFT code's and VASP's mean charges of an element differed by 0.01 e in the median, and by about 0.3 e at most, in perchlorates, where our DFT code's match a calculation with all the electrons."}, "notes": ["Sites are numbered by element in the order of the structure's list, and are given only where an element's atoms differ by 0.05 e or more.", "A Bader charge is not an oxidation state: in a salt it's usually smaller, and in an alloy it also counts how the atoms share the space.", "Our own script averages the atoms' charges, and gives any maximum of the density on a bond between two like atoms of a non-metal or metalloid to those atoms.", "Electrons between the atoms, as in an electride, count as an atom's unless the density has a maximum there."], "structure": {"cell": {"a": 19.202, "b": 5.518, "c": 6.93, "beta": 107.46}, "sites": [["La", "4i", 0.0911, 0, 0.4282], ["La", "4i", 0.153, 0, 0.9476], ["La", "4i", 0.2886, 0, 0.7503], ["La", "4i", 0.4931, 0, 0.2187], ["Cu", "2a", 0, 0, 0], ["In", "4i", 0.3247, 0, 0.3025]], "relaxed_in": "r²SCAN", "starting_structure": "a calculated one from the Alexandria database"}, "values": {"mean_charges_e": {"La": 0.65, "Cu": -1.69, "In": -1.74}, "charges_of_unlike_sites_e": {"La1": 0.59, "La2": 0.66, "La3": 0.76, "La4": 0.57}, "mean_basin_volumes_Å3": {"La": 30.4, "Cu": 28.8, "In": 39.1}}, "ground_state": {"method": "r²SCAN", "program": "our DFT code", "energy_above_hull_meV_per_atom": 20, "magnetic_order": "none"}, "run_times": {"this_property": ["Our DFT code, r²SCAN single point with Bader charges (11 atoms, 280 k-points): 24 s on 16 vCPUs (AMD EPYC)."]}}